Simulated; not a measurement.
{"formula": "PbSnGeCl6", "space_group": "P4_2nm", "property": "relaxed structure and formation energy", "method": {"name": "r²SCAN+rVV10", "program": "dft"}, "notes": ["A learned potential took the relaxation's first steps, and DFT finished it. No distortion of lower symmetry was looked for, except any that an order of spins or orbitals brings, so the crystal may be unstable against one.", "The values with spin–orbit coupling rest on a further run, with no atom moved. All the others leave it out. In our tests on four compounds of Pb, formation energies lay 0.12 eV per atom below measured enthalpies on average without the coupling, and 0.03 below with it.", "The hull is built from a list of measured and predicted phases of these elements, in the same method. Most of those were relaxed by a learned potential and then loosely by DFT, which in a few left the potential's cell as it was.", "Without spin–orbit coupling, which lowers free atoms of Tl, Pb, Bi and Po, the cohesive energy is too high.", "A label such as Cl1 counts that element's sites, in the structure's order.", "Our list of phases has no other structure of this formula, so none was compared.", "Without spin–orbit coupling, the gap in r²SCAN+rVV10 of a halide of Tl or Pb is typically about 10% too narrow.", "With spin–orbit coupling a gap in r²SCAN+rVV10 is usually too narrow, so it needn't be nearer the real one than the gap without."], "values": {"formation_energy_eV_per_atom": -1.125, "energy_above_hull_meV_per_atom": 90, "cohesive_energy_eV_per_atom": 3.18, "band_gap_eV": 2.45, "gap_is_direct": false, "least_direct_gap_eV": 2.46, "density_g_per_cm3": 3.77, "volume_Å3_per_atom": 29.89, "magnetic_order": "none", "formation_energy_with_spin_orbit_eV_per_atom": -1.086, "band_gap_with_spin_orbit_eV": 2.01, "least_direct_gap_with_spin_orbit_eV": 2.08, "dimensions_of_bonding": 3, "is_polar": true, "nearest_neighbours_Å": {"Ge–Cl": 2.65, "Sn–Cl": 2.81, "Pb–Cl": 2.86}, "neighbours": {"Pb": "6 Cl (2 at 2.86 and 4 at 2.89 Å) [PbCl₆ octahedron, angles 78 to 98°]", "Sn": "6 Cl (2 at 2.81, 2 at 2.82 and 2 at 2.85 Å) [SnCl₆ octahedron, angles 78 to 97°]", "Ge": "6 Cl (2 at 2.65, 2 at 2.66 and 2 at 2.68 Å) [GeCl₆ octahedron, angles 83 to 95°]", "Cl1": "1 Ge at 2.68 Å, 1 Sn at 2.82 Å and 1 Pb at 2.86 Å", "Cl2": "1 Ge at 2.66 Å, 1 Sn at 2.81 Å and 1 Pb at 2.89 Å", "Cl3": "1 Ge at 2.65 Å, 1 Sn at 2.85 Å and 1 Pb at 2.89 Å"}, "lowest_mixture_of_other_formulas": [{"formula": "PbCl2", "space_group": "Pnma", "share_of_atoms": 0.333, "formation_energy_eV_per_atom": -1.464, "structure_is_from": "the Materials Project"}, {"formula": "SnCl2", "space_group": "Pnma", "share_of_atoms": 0.333, "formation_energy_eV_per_atom": -1.218, "structure_is_from": "the Materials Project"}, {"formula": "GeCl4", "space_group": "P2_1/c", "share_of_atoms": 0.278, "formation_energy_eV_per_atom": -1.155, "structure_is_from": "the Materials Project"}, {"formula": "Ge", "share_of_atoms": 0.056}], "energy_above_that_mixture_meV_per_atom": 90}, "structure": {"cell": {"a": 6.552, "c": 12.536}, "sites": [["Pb", "2a", 0, 0, 0], ["Sn", "2a", 0, 0, 0.3319], ["Ge", "2a", 0, 0, 0.6667], ["Cl", "4c", 0.1915, 0.1915, 0.5069], ["Cl", "4c", 0.1968, 0.1968, 0.821], ["Cl", "4c", 0.2136, 0.2136, 0.1685]], "relaxed_in": "r²SCAN+rVV10", "before_relaxation": {"source": "a calculated one from the Alexandria database", "space_group": "P4_2nm", "cell": {"a": 6.643, "c": 12.736}, "sites": [["Pb", "2a", 0, 0, 0], ["Sn", "2a", 0, 0, 0.3318], ["Ge", "2a", 0, 0, 0.6666], ["Cl", "4c", 0.1902, 0.1902, 0.507], ["Cl", "4c", 0.1955, 0.1955, 0.8215], ["Cl", "4c", 0.2122, 0.2122, 0.1686]]}}, "notes_on_the_results": {"notes": ["Through its 6 Cl, Pb shares edges with 1 Sn and 1 Ge, and corners with 4 Sn and 4 Ge. Through its 6 Cl, Sn shares edges with 1 Pb and 1 Ge, and corners with 4 Pb and 4 Ge. Through its 6 Cl, Ge shares edges with 1 Pb and 1 Sn, and corners with 4 Pb and 4 Sn.", "The formation energy is relative to fcc Pb, grey Sn, diamond Ge and Cl₂ molecules.", "No moments survive from a start with parallel spins.", "The band gap is indirect, from a point near k = (0, 0, 0.17) to R. The least direct gap lies at Γ. Here k is in the reciprocal axes of the conventional cell."], "on_the_method": {"known_error": "On compounds with a large volume per atom in our tests, it missed measured formation enthalpies by 0.06 eV per atom and volumes by 1.7% on average. Its competing phases and elements may have used any of our builds. Put on one zero, their energies agreed within 0.13 meV per atom in nine of ten, but about one magnetic run in fifty ended in another state."}}, "run_times": {"relaxation_and_ground_state": ["The learned potential PET-MAD, first guess at the structure, which DFT may not use (18 atoms): 12 s on 4 vCPUs (AMD EPYC).", "r²SCAN+rVV10 single point, 3 runs (18 atoms): from 22 s (18 k-points) to 47 s (16 k-points, spin-polarised) on 4 vCPUs (Intel Xeon), summing to 99 s.", "r²SCAN+rVV10 relaxation (18 atoms, 16 k-points, 5 steps): 28 s on 4 vCPUs (Intel Xeon).", "r²SCAN+rVV10 single point with band energies (18 atoms, 16 k-points, bands at 30 k-points): 13 s on 16 vCPUs (Intel Xeon).", "r²SCAN+rVV10 single point with band energies, 2 runs (18 atoms, 16 k-points): 23 s (bands at 7 k-points) and 29 s (bands at 6 k-points) on 4 vCPUs (Intel Xeon).", "r²SCAN+rVV10+SOC single point with band energies, 2 runs (18 atoms, 18 k-points): 38 s (bands at 12 k-points) and 42 s (with a search for the band edges over many further k-points) on 16 vCPUs (Intel Xeon).", "Together these used 38 vCPU-minutes."]}}